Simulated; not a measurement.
{"formula": "AlNbO4", "space_group": "C2/m", "property": "point defect", "of": {"defect": "interstitial H"}, "method": {"name": "HSE06 supercell at one k-point, with the atoms held where r²SCAN left them after a search in PBEsol, and corrected for its size", "program": "VASP 6.6.1, with our DFT code for the band gap and the permittivities, and pydefect 0.10.1 for the correction"}, "notes": ["Charges from +1 to −1 were calculated, in a supercell of 96 atoms whose images lie 10.0 Å apart. There, at one mean-value k-point, away from Γ, VASP relaxed ten defect structures with PBEsol, and then, with r²SCAN, the best at each charge that the defect held. A relaxation stops, often at its first step in the second functional, once it is predicted to gain under 4 meV more in the first or 8 meV in the second, and that gain is counted. One that runs out of steps may have up to 50 meV left. The size correction (after Kumagai and Oba) uses a static permittivity of 8.0 to 14.4 by axis.", "Only its likeliest places were calculated, so a lower one may have been missed. Only the nearest neighbours are listed, so longer bonds may be left out.", "The remaining notes are on the crystal's structure and ground state.", "A crystal with this formula and space group has been made, but this one began from another, predicted structure, and needn't have the same arrangement of atoms.", "In a wide-gap oxide of Ti, V, Nb, Ta, Mo or W, the gap in r²SCAN is typically 0 to 15% below the measured edge of absorption, by our tests."], "caution": "Some of these results are doubtful; see the notes after them.", "values": {"host_band_gap_eV": 4.67, "stable_charges": [1, 0, -1], "transition_levels": [{"charges": "+1/0", "above_valence_band_eV": 4.01, "below_conduction_band_eV": 0.66}, {"charges": "0/-1", "above_valence_band_eV": 4.33, "below_conduction_band_eV": 0.34}]}, "structure": {"cell": {"a": 11.828, "b": 3.769, "c": 6.611, "beta": 105.91}, "sites": [["Al", "4i", 0.0994, 0, 0.1814], ["Nb", "4i", 0.1905, 0, 0.7521], ["O", "4i", 0.0624, 0, 0.8778], ["O", "4i", 0.1291, 0, 0.4748], ["O", "4i", 0.2659, 0, 0.1721], ["O", "4i", 0.3651, 0, 0.8056]], "relaxed_in": "r²SCAN", "starting_structure": "a calculated one from the Materials Project"}, "ground_state": {"method": "r²SCAN", "program": "our DFT code", "energy_above_hull_meV_per_atom": 51, "magnetic_order": "none"}, "notes_on_the_results": {"notes": ["VASP then ran HSE06 on three of the defect's structures and on the perfect cell, with the atoms held. Those are the states that were stable in r²SCAN or might become so, and the hybrid hasn't tested any other charge. The valence-band top is the perfect cell's highest level, moved by r²SCAN's step from its k-point to the true top, and the gap of 4.7 eV is HSE06's by our DFT code.", "As the Fermi level rises through the gap, the defect's charge goes from +1 to 0, then −1. (+1/0) lies 4.01 eV above the valence-band top and 0.66 eV below the conduction-band bottom. (0/−1) lies 4.33 eV above the valence-band top and 0.34 eV below the conduction-band bottom.", "Counting from the valence-band top, the study from r²SCAN's energies, in the same gap, has (+1/0) at 3.68 eV; (0/−1) unsettled at 4.43 eV. That study's energy at a charge of 0 isn't plain r²SCAN's, whose self-interaction tends to spread a carrier. The trapped electron's energy is taken from its orbital, as calculated in the same structure without that carrier.", "At a charge of +1, it has 1 O at 0.99 Å. At a charge of 0, with one unpaired electron and 83% of the atoms' spin on one Nb, it has 1 O at 0.98 Å. At a charge of −1, it has 2 Nb at 2.02 Å and 3 O at 2.14 to 2.44 Å.", "With self-interaction taken out, the study in r²SCAN traps an electron 1.00 eV from the conduction-band bottom, at a charge of 0. Methods can differ by half an eV or more on such a carrier, even on one structure.", "In the study in r²SCAN, the last electron at a charge of −1 is bound hardly more deeply, if at all, than one that traps itself in the perfect crystal, which gains 0.42 eV with its self-interaction avoided. So it may belong or pass to the host, and that charge may not be stable. In such a compound of Nb, HSE06's gap may be too wide as well as too narrow, and the levels' depths err with it.", "The remaining notes are on the crystal's structure and ground state.", "The crystal lies 51 meV per atom above another structure of this formula, one from the Materials Project in space group C2/m too but with its atoms arranged differently."], "on_the_method": {"known_error": "This sort of defect wasn't checked systematically, but donors' levels deeper than 0.1 eV were 0.3 eV from measured ones on average, and anion vacancies' 0.5 eV."}}, "run_times": {"this_property": ["Our DFT code, r²SCAN single point (12 atoms, 72 k-points): 9 s on 4 vCPUs (AMD EPYC).", "Our DFT code, HSE06 single point with band energies (12 atoms, 36 k-points, bands at 4 k-points): 29 s on 16 vCPUs (AMD EPYC).", "Our DFT code, r²SCAN single point with band energies (12 atoms, 128 k-points, bands at 4 k-points): 12 s on 4 vCPUs (AMD EPYC).", "Our DFT code, r²SCAN DFPT Γ-point phonons, permittivity and Born charges with their ground state (12 atoms, 72 k-points, further k-points of its own for the field's response): 18 s on 16 vCPUs (AMD EPYC).", "pydefect, finite-size charge corrections, 19 runs: 2 to 5 s each on 4 vCPUs, summing to 53 s.", "Its runs, timed or not, include those on the perfect crystal, and the semilocal search for the defect's structures."]}}